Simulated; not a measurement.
{"series": "Metals at charge +3 in amorphous Y₂O₃", "what_changes": "the metal", "about": "These values are gathered from the members' own records, and the series may have further members that aren't given here. A pair of members is compared in the methods that have both. The methods disagree on it if two put it in opposite orders, each by more than any stated margin, and it's otherwise too close to tell if one is within that margin. Signs are counted likewise. A percentage is null where the mean size is within the margin. Agreement between methods doesn't show that they're right.", "quantities": [{"quantity": "the barrier to moving 10 Å from the lowest site, in eV", "methods_and_checks": ["Plane-wave PAW DFT, at Γ, as means over one to four periodic amorphous cells. The cells were quenched by a learned potential, or built by bond switching with an assumed chemistry and annealed by one, and then relaxed by DFT. r²SCAN found the structures. The other methods are single points at its lowest sites and its one or two highest tops, and may themselves prefer others. DD-PBE0 is PBE0 with 1/ε∞ of exact exchange. The guest is one added atom, and a charge is the whole cell's. The barriers missed their check, as singly charged ions' barriers in SiO₂ and As₂Se₃ were about a quarter too low, and most other films and charges are unchecked. Cells scatter by about 20%, and barriers over 2.8 eV are usually too high, as lower chains are missed."], "members": [{"member": "Al", "note": "r²SCAN's cells give 3.55. Cell 1 partly crystallised and is left out, though other metals' means in this film may include it.", "r²SCAN": 3.55, "r²SCAN+rVV10": 3.55, "PBEsol": 3.37, "HSE06": 3.55, "DD-PBE0": 3.57}, {"member": "Sc", "note": "Some have doubts on their state or path. Cell 1 partly crystallised and is left out, though other metals' means in this film may include it.", "r²SCAN+rVV10": 5.76, "PBEsol": 4.95, "HSE06": 5.48, "DD-PBE0": 5.51}, {"member": "V", "note": "r²SCAN's cells give 4.29. Some have doubts on their state or path. Cell 1 partly crystallised and is left out, though other metals' means in this film may include it.", "r²SCAN": 4.29, "r²SCAN+rVV10": 4.29, "PBEsol": 4.09, "HSE06": 4.43, "DD-PBE0": 4.47}, {"member": "Cr", "note": "r²SCAN's cells give 2.93. Cell 1 partly crystallised and is left out, though other metals' means in this film may include it.", "r²SCAN": 2.93, "r²SCAN+rVV10": 2.96, "PBEsol": 2.38, "HSE06": 2.76, "DD-PBE0": 2.8}, {"member": "Ga", "note": "r²SCAN's cells give 4.39 and 4.18.", "r²SCAN": 4.28, "r²SCAN+rVV10": 4.28, "PBEsol": 4.04, "HSE06": 4.35, "DD-PBE0": 4.38}, {"member": "Y", "note": "Some have doubts on their state or path. Cell 1 partly crystallised and is left out, though other metals' means in this film may include it.", "r²SCAN+rVV10": 4.98, "PBEsol": 4.57, "HSE06": 4.92}, {"member": "Mo", "note": "r²SCAN's cells give 3.53. Cell 1 partly crystallised and is left out, though other metals' means in this film may include it.", "r²SCAN": 3.53, "r²SCAN+rVV10": 3.53, "PBEsol": 3.31, "HSE06": 3.68, "DD-PBE0": 3.71}, {"member": "La", "note": "r²SCAN's cells give 5.06. Some have doubts on their state or path. Cell 1 partly crystallised and is left out, though other metals' means in this film may include it.", "r²SCAN": 5.06, "r²SCAN+rVV10": 5.12, "PBEsol": 4.3, "HSE06": 4.64, "DD-PBE0": 4.68}, {"member": "Bi", "note": "r²SCAN's cells give 3.09. Cell 1 partly crystallised and is left out, though other metals' means in this film may include it.", "r²SCAN": 3.09, "r²SCAN+rVV10": 3.08, "PBEsol": 2.9, "HSE06": 3.21, "DD-PBE0": 3.23}]}]}